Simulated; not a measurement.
{"formula": "KAgZnS2", "space_group": "Cmme", "property": "band gap", "method": {"name": "HSE06, without phonons or spin–orbit coupling, but for the values that name the coupling", "program": "dft", "known_error": "In our tests on 80 compounds of Cu or Ag, HSE06 missed the measured gap by 0.35 eV on average, and was usually too narrow."}, "values": {"band_gap_eV": 2.73, "gap_type": "direct", "valence_top_at": "Γ", "conduction_bottom_at": "Γ", "least_direct_gap_eV": 2.73, "band_gap_with_spin_orbit_eV": 2.73}, "structure": {"cell": {"a": 5.749, "b": 13.104, "c": 6.248}, "sites": [["K", "4g", 0, 0.25, 0.2627], ["Ag", "4c", 0, 0, 0], ["Zn", "4b", 0.25, 0, 0.5], ["S", "8m", 0, 0.109, 0.6974]], "relaxed_in": "r²SCAN+rVV10", "starting_structure": "a calculated one from the Alexandria database"}, "ground_state": {"method": "r²SCAN+rVV10", "program": "dft", "energy_above_hull_meV_per_atom": 32, "band_gap_eV": 2.13, "magnetic_order": "none"}, "notes_on_the_results": {"notes": ["Spin–orbit coupling doesn't change the gap in r²SCAN on this structure, and so is taken not to change HSE06's.", "The remaining notes are on the crystal's structure and ground state.", "The crystal's relaxation began in space group P2/c with 10 atoms in the primitive cell, and ended within 0.03 Å of the higher symmetry of space group Cmme."]}, "run_times": {"this_property": ["HSE06 single point with band energies (10 atoms, 48 k-points, bands at 2 k-points): 20 s on 16 vCPUs (Intel Xeon).", "r²SCAN single point, 2 runs (10 atoms): 13 s (48 k-points) and 25 s (162 k-points) on 4 vCPUs (Intel Xeon).", "r²SCAN single point with band energies (10 atoms, 48 k-points, bands at 113 k-points): 12 s on 16 vCPUs (Intel Xeon).", "r²SCAN single point with band energies (10 atoms, 48 k-points, bands at 5 k-points): 15 s on 4 vCPUs (Intel Xeon).", "r²SCAN+SOC single point with band energies (10 atoms, 48 k-points, with a search for the band edges over many further k-points): 22 s on 16 vCPUs (Intel Xeon).", "Together these used 18 vCPU-minutes.", "Of these, the runs added for a study of the band edges with spin–orbit coupling (methods run: r²SCAN, r²SCAN+SOC) used 13 vCPU-minutes.", "A calculation may also rest on runs that weren't added for it."]}}